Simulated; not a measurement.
{"formula": "LuScS2Br2", "space_group": "Pmm2", "property": "Bader charges", "method": {"name": "r²SCAN+rVV10, with Bader's analysis of the density", "program": "our DFT code", "known_error": "In our tests on over 100 crystals, our DFT code's and VASP's mean charges of an element differed by 0.01 e in the median, and by about 0.3 e at most, in perchlorates, where our DFT code's match a calculation with all the electrons."}, "notes": ["A Bader charge is not an oxidation state: in a salt it's usually smaller, and in an alloy it also counts how the atoms share the space.", "Our own script averages the atoms' charges, and gives any maximum of the density on a bond between two like atoms of a non-metal or metalloid to those atoms.", "The remaining notes are on the crystal's structure and ground state.", "The gap in r²SCAN+rVV10 is typically 20 to 30% too narrow, by our tests."], "structure": {"cell": {"a": 3.84, "b": 5.181, "c": 7.977}, "sites": [["Lu", "1a", 0, 0, 0], ["Sc", "1d", 0.5, 0.5, 0.2643], ["S", "1b", 0, 0.5, 0.0465], ["S", "1c", 0.5, 0, 0.2309], ["Br", "1b", 0, 0.5, 0.4954], ["Br", "1c", 0.5, 0, 0.7559]], "relaxed_in": "r²SCAN+rVV10", "starting_structure": "a calculated one from the Open Quantum Materials Database"}, "values": {"mean_charges_e": {"Lu": 2.0, "Sc": 1.91, "S": -1.29, "Br": -0.67}, "mean_basin_volumes_Å3": {"Lu": 13.6, "Sc": 10.3, "S": 29.6, "Br": 37.8}}, "ground_state": {"method": "r²SCAN+rVV10", "program": "our DFT code", "energy_above_hull_meV_per_atom": 8, "magnetic_order": "none"}, "run_times": {"this_property": ["Our DFT code, r²SCAN+rVV10 single point with Bader charges (6 atoms, 240 k-points): 20 s on 4 vCPUs (Intel Xeon)."]}}